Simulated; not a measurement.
{"formula": "Cu2ZnTiS4", "space_group": "I-42m", "property": "dielectric response", "method": {"name": "r²SCAN perturbation theory, at 0 K", "program": "dft", "known_error": "In our tests against measurements, in r²SCAN, electronic permittivities over 5, in transition metals' compounds, were typically 16% too high (12 crystals), and static ones under 20 in those compounds were 13% off (10, mostly measured at room temperature)."}, "notes": ["In our tests on crystals that have gaps under 1.5 eV and no Pb or Bi, the electronic permittivity was up to 40% off.", "Our six compounds of Cu had electronic permittivities 15 to 38% too high.", "The indices and the reflectance, at normal incidence, hold well below the gap and above the vibrations, and the polarisability is by Clausius and Mossotti's relation. A single permittivity is a mean over directions, and the single index and the reflectance follow from the mean electronic permittivity. The principal indices are listed lowest first, and the birefringence is their spread.", "Tensors have x along a and y in the plane of a and b, and a Born tensor is that of the atom at its site's listed position, with a row for each direction of the field.", "The listed frequencies are harmonic, at Γ and transverse, with each degenerate set given once. Stability away from Γ wasn't calculated.", "The static permittivity is for a cell that keeps its shape, so it leaves out any part from a piezoelectric strain.", "The remaining notes are on the crystal's structure and ground state.", "r²SCAN puts Cu's and Ag's filled d levels too high, so such a compound's gap is typically 0.6 to 1.1 eV too narrow, and can close."], "caution": "Some of these results are doubtful; see the notes after them.", "structure": {"cell": {"a": 5.353, "c": 10.512}, "sites": [["Cu", "4d", 0, 0.5, 0.25], ["Zn", "2a", 0, 0, 0], ["Ti", "2b", 0, 0, 0.5], ["S", "8i", 0.2464, 0.2464, 0.3727]], "relaxed_in": "r²SCAN", "starting_structure": "a calculated one from the Alexandria database"}, "values": {"static_permittivity": 13.2, "electronic_permittivity": 9.91, "ionic_permittivity": 3.26, "refractive_index": 3.15, "principal_refractive_indices": [3.067, 3.067, 3.306], "birefringence": 0.239, "reflectance_below_the_gap": 0.268, "electronic_polarisability_Å3_per_formula_unit": 26.9, "static_permittivity_tensor": [[13.3, 0, 0], [0, 13.3, 0], [0, 0, 13.0]], "electronic_permittivity_tensor": [[9.41, 0, 0], [0, 9.41, 0], [0, 0, 10.9]], "born_charges_e": [{"site": "Cu", "mean": 0.6, "tensor": [[0.58, -0.21, 0], [0.21, 0.58, 0], [0, 0, 0.64]]}, {"site": "Zn", "mean": 2.29, "tensor": [[2.73, 0, 0], [0, 2.73, 0], [0, 0, 1.4]]}, {"site": "Ti", "mean": 3.86, "tensor": [[3.69, 0, 0], [0, 3.69, 0], [0, 0, 4.2]]}, {"site": "S", "mean": -1.84, "tensor": [[-1.9, -1.14, 0.46], [-1.14, -1.9, 0.46], [0.69, 0.69, -1.72]]}], "infrared_active_frequencies_cm-1": [82, 100, 108, 162, 176, 255, 273, 287, 400, 411], "permittivity_that_each_adds": [0.23, 0.21, 0.0, 0.03, 0.36, 0.44, 0.16, 0.36, 0.97, 0.51], "other_optical_frequencies_cm-1": [75, 282, 297, 297, 363], "highest_polar_longitudinal_frequency_cm-1": 440}, "ground_state": {"method": "r²SCAN", "program": "dft", "energy_above_hull_meV_per_atom": 37, "magnetic_order": "none"}, "notes_on_the_results": {"notes": ["The k-mesh may be coarse for the vibrations. It wasn't refined further, since a small error in their forces would change the static permittivity by under 4%.", "The least direct gap is only 0.99 eV in r²SCAN, whose gaps are usually too narrow, so the electronic permittivity and the figures that grow with it may be too large. In our tests r²SCAN's ε∞ was 7% above measurement in GaAs, but 29% in Cu₂O, whose band edge has d states.", "Of the 3.26 that the ions add to the mean permittivity, 0.97 comes from the vibration at 400 cm⁻¹ (kinetic energy 53% S and 47% Ti), 0.51 from that at 411 cm⁻¹ (56% S and 44% Ti) and 0.44 from that at 255 cm⁻¹ (74% S and 22% Cu). The lowest vibration that adds 0.1 or more is at 82 cm⁻¹ (41% Cu, 33% Zn and 19% S), and adds 0.23. The polar vibrations' mean frequency, weighted by what each adds and taken over inverse squares, is 190 cm⁻¹.", "The lowest optical vibration's kinetic energy is 88% Cu and 12% S, and the highest one's 56% S and 44% Ti."]}, "run_times": {"this_property": ["r²SCAN DFPT Γ-point phonons, permittivity and Born charges with their ground state (8 atoms, 147 k-points, further k-points of its own for the field's response): 23 s on 16 vCPUs (AMD EPYC)."]}}